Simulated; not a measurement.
{"material": "Cmcm Hf₃AlN(021) on Fm-3m ZrC(100)", "family": "joints between two conductors", "design": {"substrate": "ZrC", "film": "Hf3AlN", "fit": 1}, "method": "One abrupt interface between two stoichiometric slabs in vacuum, at 0 K, with the film strained to the substrate. Indices are on the axes of each space group's standard setting. Each crystal was relaxed beforehand in r²SCAN+rVV10 in VASP. The learned potential PET-MAD ranked its faces and endings, and with D3 chose the arrangement, and but for magnetic metals and some other magnets set the film's thinning and inner displacements and each slab's far face, which DFT holds as they are. r²SCAN+rVV10 in our DFT code (PAW, 480 eV, dipole correction) relaxed up to 6 Å on each side of the interface, and the same atoms of each slab alone, for up to three pairs of endings. The values are those of the pair with the highest work of separation less the cost of its two cuts, which is the potential's less what the bare slabs gain in DFT.", "check_against_measurements": {"summary": "The works were compared with published values for 30 pairs. The 6 pairs of solid elements, whose values rest on estimated surface energies, were 0.27 J/m² off (root mean square), but the 24 of a metal on a carbide, nitride or boride, mostly measured as liquid drops and then raised by 28% (the median by which the solid metals' calculated surface energies exceed their liquids' measured surface tensions), were 1.3 J/m² too high on average, and their differences hardly beat predicting none (1.15 against 1.26 J/m²). The work functions of 41 faces, nearly all of elements, were 0.31 eV off, and 0.11 eV too low on average. Works between other compounds, and the distance, are unchecked. About a fifth of the library was added after this comparison: most of its magnets, ordered alloys and semimetals, every crystal of over 24 atoms, and those with Pr, Nd or a noble gas.", "properties": {"work of separation": {"bar": "missed, with an error in a change of 1.18 J/m², against a bar of 0.45 and 1.44 for predicting no change", "least_change_taken_as_resolved": "1.45 J/m²"}, "contact potential": {"bar": "missed, with an error in a change of 0.41 eV, against a bar of 0.30 and 0.82 for predicting no change", "least_change_taken_as_resolved": "0.45 eV"}}}, "warnings": ["Nothing tests how far the two crystals would react in time, or whether this interface could be grown. Other faces, endings or oxygen contents can give very different values."], "caution": "Some of these results are doubtful; see the notes after them.", "substrate": {"formula": "ZrC", "space_group": "Fm-3m", "lattice_lengths_A": [4.705, 4.705, 4.705], "face": "(100)", "cells_in_the_ending": 1, "outer_planes_before_relaxing": "ZrC, ZrC at 2.4 Å", "on_the_relaxed_bare_face": "each element's outermost atom lies at a depth of 0.0 Å for C and 0.1 Å for Zr", "bare_work_function_eV": 4.14}, "film": {"formula": "Hf3AlN", "space_group": "Cmcm", "lattice_lengths_A": [3.295, 11.325, 8.834], "face": "(021)", "cells_in_the_ending": 1, "outer_planes_before_relaxing": "Hf, Hf₂Al at 0.5 Å, N at 1.6 Å, Hf₂Al at 2.7 Å", "on_the_relaxed_bare_face": "each element's outermost atom lies at a depth of 0.0 Å for Hf, 0.2 Å for Al and 1.6 Å for N", "note": "The lattice lengths are the unstrained crystal's, and the bare levels the strained film's.", "bare_work_function_eV": 4.17}, "fit": "2 cells of Hf₃AlN(021) on 6 of ZrC(100), with [100] along [011], in 66.4 Å² and 120 atoms; the film is strained by +1.0% and −4.9% in the plane and +1.0% along its normal", "values": {"work_of_separation_J_per_m2": 3.08, "shortest_distance_across_A": 2.12, "contact_potential_eV": 0.02}, "standard_errors": {}, "definitions": {"work_of_separation_J_per_m2": "The energy to part the interface into two relaxed slabs, with the film still strained.", "shortest_distance_across_A": "The shortest distance between an atom of the substrate and one of the film.", "contact_potential_eV": "The film's work function less the substrate's, on the bare faces that join."}, "search": ["the learned potential PET-MAD, with D3's dispersion, relaxed 30 placings of 3 pairs of endings, and has a work of separation of 3.47 J/m² for this one", "ZrC ends, before relaxing and in one cell of its face, in ZrC, ZrC at 2.4 Å", "Hf₃AlN ends, before relaxing and in one cell of its face, in Hf, Hf₂Al at 0.5 Å, N at 1.6 Å, Hf₂Al at 2.7 Å"], "other_endings": ["in the same DFT with Hf₃AlN ending in N, Hf₂Al at 1.1 Å, Hf at 1.6 Å, N at 2.4 Å, which ranks 0.33 J/m² behind: contact potential +0.32 eV and work of separation 2.87 J/m², with a bare work function of 4.46 eV for Hf₃AlN and Hf–C nearest across (its joined cell's furthest atom, of Hf, moved 2.03 Å; less sure, for a rearranged joined cell and the start of a reaction or of mixing)", "in the same DFT with Hf₃AlN ending in N, Hf at 0.8 Å, Hf₂Al at 1.3 Å, N at 2.4 Å, which ranks 0.83 J/m² behind: contact potential +0.38 eV and work of separation 2.24 J/m², with a bare work function of 4.52 eV for Hf₃AlN and N–Zr nearest across (its joined cell's furthest atom, of C, moved 1.13 Å)"], "bonding": "shortest distance across 2.12 Å (Al–C, the film's atom first); contacts within 1.17 times their covalent radii and 0.7 Å of both atoms' shortest: Al–C 1.5 per nm² at 2.12 Å, Hf–C 12.0 per nm² at 2.20–2.50 Å, Al–Zr 1.5 per nm² at 2.84 Å, Hf–Zr 4.5 per nm² at 2.92–3.01 Å", "structure": {"cell_A": [[3.327, 0.0, 0.0], [0.0, 19.963, 0.0], [0.0, 0.0, 38.4]], "symbols": "Zr C Zr C Zr C Zr C Zr C Zr C Zr C Zr C Zr C Zr C Zr C Zr C Zr C Zr C Zr C Zr C Zr C Zr C Zr C Zr C Zr C Zr C Zr C Zr C Zr C Zr C Zr C Zr C Zr C Zr C N Hf Al Hf Hf N Hf Hf Al Hf N Hf Al Hf Hf N Hf Hf Al Hf N Hf Al Hf Hf N Hf Hf Al Hf N Hf Al Hf Hf N Hf Hf Al Hf N Hf Al Hf Hf N Hf Hf Al Hf N Hf Al Hf Hf N Hf Hf Al Hf", "substrate_atoms": 60, "positions_from_the_learned_potential_A": [[3.32, 19.96, 6.8], [1.66, 1.66, 6.73], [1.66, 1.66, 9.1], [3.32, 19.96, 9.06], [0.0, 0.0, 11.42], [1.66, 1.66, 11.42], [1.66, 1.68, 13.65], [0.0, 0.03, 13.76], [0.0, 19.93, 15.96], [1.67, 1.81, 16.79], [3.32, 3.33, 6.8], [1.66, 4.99, 6.73], [1.66, 4.99, 9.1], [3.32, 3.33, 9.06], [0.0, 3.33, 11.42], [1.66, 4.99, 11.42], [1.67, 5.02, 13.78], [0.0, 3.32, 13.77], [0.0, 3.35, 15.97], [1.67, 4.95, 16.3], [3.32, 6.65, 6.8], [1.66, 8.31, 6.73], [1.66, 8.32, 9.1], [3.32, 6.65, 9.06], [0.0, 6.65, 11.42], [1.66, 8.32, 11.42], [1.66, 8.3, 13.67], [0.0, 6.68, 13.91], [0.01, 6.59, 16.21], [1.67, 8.28, 17.07], [3.32, 9.98, 6.8], [1.66, 11.64, 6.73], [1.66, 11.65, 9.1], [3.32, 9.98, 9.06], [0.0, 9.98, 11.42], [1.66, 11.65, 11.42], [1.67, 11.61, 13.72], [0.0, 9.93, 13.78], [0.0, 9.98, 16.02], [1.67, 11.55, 16.09], [3.32, 13.31, 6.8], [1.66, 14.97, 6.73], [1.66, 14.97, 9.1], [3.32, 13.31, 9.06], [0.0, 13.31, 11.42], [1.66, 14.97, 11.42], [1.67, 14.99, 13.75], [0.0, 13.29, 13.75], [0.0, 13.26, 15.95], [1.67, 14.95, 16.11], [3.32, 16.64, 6.8], [1.66, 18.3, 6.73], [1.66, 18.3, 9.1], [3.32, 16.63, 9.06], [3.33, 16.64, 11.42], [1.66, 18.3, 11.42], [1.67, 18.3, 13.75], [0.0, 16.65, 13.8], [0.0, 16.66, 16.08], [1.67, 18.41, 16.21], [1.67, 12.52, 31.67], [1.67, 14.45, 31.17], [1.67, 19.08, 30.86], [0.0, 16.91, 30.37], [0.01, 11.91, 30.67], [1.67, 15.79, 29.41], [0.0, 19.65, 28.55], [0.01, 14.65, 28.46], [1.67, 12.45, 28.29], [1.67, 17.21, 27.76], [1.67, 19.29, 27.09], [0.01, 11.36, 26.32], [0.01, 16.1, 25.88], [1.67, 13.91, 25.69], [0.01, 18.87, 25.61], [0.01, 12.84, 24.67], [1.67, 16.78, 23.71], [1.67, 11.77, 23.64], [1.67, 19.54, 23.44], [0.01, 14.29, 23.05], [0.0, 16.37, 22.35], [0.01, 18.43, 21.46], [1.68, 13.24, 20.91], [0.01, 10.99, 20.97], [1.67, 15.97, 20.99], [0.0, 19.88, 19.85], [1.66, 14.61, 18.24], [1.67, 18.84, 18.54], [0.0, 16.69, 18.94], [1.67, 11.53, 18.31], [0.01, 2.53, 31.67], [0.01, 4.47, 31.17], [0.0, 9.1, 30.86], [1.67, 6.93, 30.37], [1.67, 1.93, 30.67], [0.0, 5.81, 29.41], [1.67, 9.67, 28.55], [1.67, 4.67, 28.46], [0.01, 2.46, 28.29], [0.01, 7.23, 27.76], [0.0, 9.31, 27.09], [1.67, 1.38, 26.32], [1.67, 6.12, 25.88], [0.01, 3.93, 25.69], [1.67, 8.89, 25.61], [1.67, 2.86, 24.67], [0.01, 6.8, 23.71], [0.01, 1.79, 23.64], [0.01, 9.56, 23.45], [1.67, 4.3, 22.97], [1.67, 6.38, 22.22], [1.67, 8.47, 21.49], [0.01, 3.25, 20.84], [1.67, 0.97, 20.93], [0.01, 6.03, 20.72], [1.67, 9.97, 19.87], [1.67, 4.04, 18.51], [0.0, 8.92, 18.81], [1.67, 6.76, 18.57], [0.0, 1.54, 18.43]], "relaxed_positions_A": [[3.32, 19.96, 6.8], [1.66, 1.66, 6.73], [1.66, 1.66, 9.1], [3.32, 19.96, 9.06], [0.0, 0.0, 11.42], [1.66, 1.66, 11.42], [1.66, 1.67, 13.68], [0.0, 0.02, 13.78], [0.0, 19.92, 15.98], [1.66, 1.77, 16.66], [3.32, 3.33, 6.8], [1.66, 4.99, 6.73], [1.66, 4.99, 9.1], [3.32, 3.33, 9.06], [0.0, 3.33, 11.42], [1.66, 4.99, 11.42], [1.66, 5.02, 13.78], [0.0, 3.33, 13.79], [0.0, 3.34, 16.01], [1.66, 4.96, 16.33], [3.32, 6.65, 6.8], [1.66, 8.31, 6.73], [1.66, 8.32, 9.1], [3.32, 6.65, 9.06], [0.0, 6.65, 11.42], [1.66, 8.32, 11.42], [1.66, 8.3, 13.68], [0.0, 6.67, 13.91], [0.0, 6.59, 16.24], [1.67, 8.28, 17.11], [3.32, 9.98, 6.8], [1.66, 11.64, 6.73], [1.66, 11.65, 9.1], [3.32, 9.98, 9.06], [0.0, 9.98, 11.42], [1.66, 11.65, 11.42], [1.66, 11.63, 13.73], [0.0, 9.93, 13.81], [0.0, 10.01, 16.05], [1.66, 11.57, 16.1], [3.32, 13.31, 6.8], [1.66, 14.97, 6.73], [1.66, 14.97, 9.1], [3.32, 13.31, 9.06], [0.0, 13.31, 11.42], [1.66, 14.97, 11.42], [1.66, 14.99, 13.76], [0.0, 13.29, 13.77], [0.0, 13.29, 15.97], [1.66, 14.95, 16.13], [3.32, 16.64, 6.8], [1.66, 18.3, 6.73], [1.66, 18.3, 9.1], [3.32, 16.63, 9.06], [3.33, 16.64, 11.42], [1.66, 18.3, 11.42], [1.66, 18.28, 13.75], [0.0, 16.64, 13.81], [0.0, 16.65, 16.1], [1.66, 18.38, 16.18], [1.67, 12.51, 31.73], [1.67, 14.44, 31.23], [1.66, 19.07, 30.92], [0.0, 16.9, 30.42], [0.01, 11.9, 30.72], [1.66, 15.79, 29.47], [-0.0, 19.64, 28.6], [0.0, 14.64, 28.52], [1.67, 12.44, 28.35], [1.67, 17.2, 27.82], [1.66, 19.28, 27.15], [0.0, 11.36, 26.37], [0.0, 16.09, 25.94], [1.67, 13.9, 25.74], [0.0, 18.86, 25.67], [0.0, 12.83, 24.72], [1.66, 16.78, 23.76], [1.67, 11.76, 23.69], [1.67, 19.54, 23.49], [0.0, 14.28, 23.1], [0.0, 16.35, 22.39], [0.0, 18.44, 21.5], [1.67, 13.25, 21.0], [0.0, 11.01, 21.02], [1.67, 16.01, 21.01], [0.0, 19.91, 19.9], [1.66, 14.6, 18.3], [1.66, 18.87, 18.57], [0.0, 16.71, 18.94], [1.67, 11.55, 18.35], [0.01, 2.53, 31.73], [0.0, 4.46, 31.23], [0.0, 9.09, 30.92], [1.66, 6.92, 30.42], [1.67, 1.92, 30.72], [0.0, 5.8, 29.47], [1.66, 9.66, 28.6], [1.66, 4.66, 28.52], [0.0, 2.46, 28.35], [0.0, 7.22, 27.82], [-0.0, 9.3, 27.15], [1.67, 1.37, 26.37], [1.67, 6.11, 25.94], [0.0, 3.92, 25.74], [1.67, 8.88, 25.67], [1.67, 2.85, 24.72], [0.0, 6.79, 23.76], [0.0, 1.78, 23.69], [0.0, 9.56, 23.5], [1.67, 4.31, 23.02], [1.67, 6.38, 22.27], [1.67, 8.47, 21.54], [0.0, 3.25, 20.93], [1.67, 0.98, 20.96], [0.0, 6.02, 20.76], [1.67, 10.0, 19.94], [1.67, 4.06, 18.59], [0.0, 8.95, 18.85], [1.67, 6.79, 18.61], [0.0, 1.54, 18.42]], "largest_force_eV_per_A": 0.022}, "notes_on_the_results": {"warnings": ["The joined cell has rearranged, moving an atom of Hf in Hf₃AlN by 1.9 Å, and another search could end elsewhere."]}, "run_times": ["structure search with the learned potential PET-MAD and D3 (120 atoms): 252 s on 16 vCPUs (AMD EPYC).", "r²SCAN+rVV10 relaxation of a slab in our DFT code, 7 runs (60 to 120 atoms): 96 to 765 s each on 16 vCPUs (AMD EPYC, Intel Xeon).", "r²SCAN+rVV10 single point of a slab in our DFT code, 7 runs (60 to 120 atoms): 35 to 341 s each on 16 vCPUs (AMD EPYC, Intel Xeon)."]}